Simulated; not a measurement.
{"formula": "Ra2NiN2", "space_group": "I4/mmm", "property": "magnetic ordering temperature, exchange couplings and magnons", "method": {"name": "r²SCAN linear response, with a classical Monte Carlo", "program": "The DFT code and UppASD 6.0.2"}, "notes": ["These values belong to the calculated collinear order, which may well not be the real one, and another order would have others.", "The spins are turned slightly, with all the electrons free to relax, and the energy is mapped on E = −Σ J e·e over pairs of unit vectors, so a positive J favours parallel spins.", "The Curie–Weiss temperature is much rougher than an ordering temperature, and can have the wrong sign where couplings compete.", "A coupling's neighbours are the number of such pairs that an atom of its first site has, on average.", "With the same couplings, quantum spins S would have mean-field and Curie–Weiss temperatures (S + 1)/S times as large as these classical ones.", "The values leave out spin–orbit coupling.", "The remaining notes are on the crystal's structure and ground state.", "Nearly all the compounds of Ra from which the hull is built are copies of like elements' compounds, so a missing competing phase is likelier than usual.", "r²SCAN can choose the wrong magnetic order, or give one to a crystal that really has none."], "caution": "Some of these results are doubtful; see the notes after them.", "structure": {"cell": {"a": 4.208, "c": 13.129}, "sites": [["Ra", "4e", 0, 0, 0.3544], ["Ni", "2a", 0, 0, 0], ["N", "4e", 0, 0, 0.1325]], "relaxed_in": "r²SCAN", "starting_structure": "a calculated one, made by putting other elements into a structure from the Materials Project or the Crystallography Open Database, with its cell estimated from like compounds, by learned potentials and a fit to DFT's volumes"}, "values": {"neel_temperature_K": 68, "mean_field_temperature_K": 170, "curie_weiss_temperature_K": -216, "model_keeps_the_order": true, "magnon_bandwidth_meV": 58, "fastest_magnon_speed_km_per_s": 35, "mean_spins_with_what_they_induce_μB": {"Ni": 1.82}, "chief_couplings": [{"pair": "Ni–Ni", "distance_Å": 4.21, "neighbours": 4, "spins": "half opposed", "J_meV": -3.4}, {"pair": "Ni–Ni", "distance_Å": 5.95, "neighbours": 4, "spins": "opposed", "J_meV": -11.2}, {"pair": "Ni–Ni", "distance_Å": 7.21, "neighbours": 8, "spins": "half opposed", "J_meV": 0.42}, {"pair": "Ni–Ni", "distance_Å": 8.42, "neighbours": 4, "spins": "parallel", "J_meV": -0.3}]}, "ground_state": {"method": "r²SCAN", "program": "dft", "energy_above_hull_meV_per_atom": 0, "magnetic_order": "antiferromagnetic", "kind_of_order_is_decided_in_this_method": false}, "notes_on_the_results": {"notes": ["In this calculation it is an insulator. The moment on N (0.38 μB) counts as induced, and not as a spin. Induced moments are by Hirshfeld's partitioning.", "All of one atom's couplings add up to: Ni +43.6 meV. In such a sum each counts as positive where it favours this order. The model fades them out between 7 and 14 Å, and each sum is of the faded ones, though the chief couplings are given whole. In the model, parallel spins lie 50 meV per spin above this order, with the structure held.", "This order isn't quite stable in the model, but cooling it in UppASD finds nothing that is lower by a thousandth of its energy. But the DFT code, with all the couplings that its k-mesh gives and none faded out, warned that the order is unstable. So it is doubtful that the order holds, though the model keeps it.", "In one direction its order has next to no stiffness, since its layers or chains are hardly coupled or since couplings cancel, and a lone layer or chain of such spins never quite orders. So the Monte Carlo's figure is only an estimate: the temperature at which the order spreads across the finite sample that was simulated, or across one of its layers. Whether and where the real crystal orders would depend on its anisotropy and on quantum fluctuations, which are left out.", "The magnons are from linear spin-wave theory without anisotropy. The long waves' speed in the slowest direction couldn't be settled.", "The response is on a k-mesh of 108 points, with a smearing of 0.05 eV.", "For Cr, Mn, Fe and Ni, r²SCAN's couplings are usually too strong (judging by Alaei et al., arXiv:2504.15764). Classical spins order too low, which partly hides that in the temperature.", "The remaining notes are on the crystal's structure and ground state.", "The magnetic order is undecided, since the states that were compared may fill their orbitals differently.", "Without a U, the gap in r²SCAN of a compound with moments on an open d shell can be several times too narrow."]}, "run_times": {"this_property": ["r²SCAN single point (10 atoms, 80 k-points, spin-polarised, light settings): 29 s on 4 vCPUs (Intel Xeon).", "r²SCAN single point with exchange couplings (10 atoms, 108 k-points, spin-polarised): 2.0 min on 16 vCPUs (Intel Xeon).", "UppASD, classical Heisenberg Monte Carlo temperature scan with the model's ground state and spin waves (2 spins and 110 couplings per cell, supercells of some thousands of spins): 97 s on 2 vCPUs (AMD EPYC).", "Together these used 37 vCPU-minutes."]}}